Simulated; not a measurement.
{"formula": "C4H6O6", "space_group": "P2_1", "property": "electric field gradients and quadrupole couplings", "method": {"name": "r²SCAN+rVV10", "program": "dft", "known_error": "In our tests on 74 crystals, 83 quadrupole couplings of various elements lay typically 10% from the measured ones, and within 25% four times in five, though small ones can be far off."}, "notes": ["The gradients are for atoms at rest. Vzz is the tensor's principal value of largest size. A coupling is the size of eQVzz/h, for the isotope's tabulated quadrupole moment Q (Stone, IAEA, INDC(NDS)-0833, 2021). A site's number counts its element's sites in the structure's order.", "Our tests had no ²H. Where water or a CH₃, NH₃ or NH₄ group turns, a measured coupling is an average, and can be far smaller.", "The remaining notes are on the crystal's structure and ground state.", "In a crystal of molecules, the gap in r²SCAN+rVV10 was typically 35 to 45% narrower than by G₀W₀ in our tests."], "caution": "Some of these results are doubtful; see the notes after them.", "structure": {"cell": {"a": 6.09, "b": 5.777, "c": 7.648, "beta": 100.59}, "sites": [["C", "2a", 0.1799, 0, 0.1992], ["C", "2a", 0.1905, 0.7545, 0.4616], ["C", "2a", 0.247, 0.0295, 0.0191], ["C", "2a", 0.2853, 0.7779, 0.2928], ["H", "2a", -0.0016, 0.9802, 0.174], ["H", "2a", 0.0992, 0.2184, 0.4638], ["H", "2a", 0.2308, 0.6279, 0.2078], ["H", "2a", 0.2291, 0.8507, 0.8009], ["H", "2a", 0.396, 0.2079, 0.3499], ["H", "2a", 0.4192, 0.2536, 0.7659], ["O", "2a", 0.0256, 0.2233, 0.5729], ["O", "2a", 0.1775, 0.8511, 0.9172], ["O", "2a", 0.2334, 0.196, 0.3084], ["O", "2a", 0.3045, 0.7737, 0.6105], ["O", "2a", 0.3478, 0.1965, 0.9775], ["O", "2a", 0.4831, 0.2962, 0.6618]], "relaxed_in": "r²SCAN+rVV10", "starting_structure": "a measured one from the Crystallography Open Database"}, "values": {"sites": {"C1": {"Vzz_1e21_V_per_m2": 3.42, "asymmetry": 0.46}, "C2": {"Vzz_1e21_V_per_m2": 4.0, "asymmetry": 0.79}, "C3": {"Vzz_1e21_V_per_m2": 3.8, "asymmetry": 0.84}, "C4": {"Vzz_1e21_V_per_m2": 2.53, "asymmetry": 0.65}, "H1": {"Vzz_1e21_V_per_m2": 2.59, "asymmetry": 0.08, "isotope": "2H", "quadrupole_coupling_size_MHz": 0.179, "highest_NQR_line_MHz": 0.138}, "H2": {"Vzz_1e21_V_per_m2": 2.17, "asymmetry": 0.09, "isotope": "2H", "quadrupole_coupling_size_MHz": 0.15, "highest_NQR_line_MHz": 0.116}, "H3": {"Vzz_1e21_V_per_m2": 2.53, "asymmetry": 0.06, "isotope": "2H", "quadrupole_coupling_size_MHz": 0.175, "highest_NQR_line_MHz": 0.134}, "H4": {"Vzz_1e21_V_per_m2": 2.88, "asymmetry": 0.11, "isotope": "2H", "quadrupole_coupling_size_MHz": 0.199, "highest_NQR_line_MHz": 0.155}, "H5": {"Vzz_1e21_V_per_m2": 3.27, "asymmetry": 0.15, "isotope": "2H", "quadrupole_coupling_size_MHz": 0.226, "highest_NQR_line_MHz": 0.178}, "H6": {"Vzz_1e21_V_per_m2": 3.38, "asymmetry": 0.16, "isotope": "2H", "quadrupole_coupling_size_MHz": 0.234, "highest_NQR_line_MHz": 0.185}, "O1": {"Vzz_1e21_V_per_m2": 12.6, "asymmetry": 0.1, "Vzz_axis": "at 42° to the line to its nearest atom, an H", "isotope": "17O", "quadrupole_coupling_size_MHz": 7.81, "highest_NQR_line_MHz": 2.34}, "O2": {"Vzz_1e21_V_per_m2": 13.2, "asymmetry": 0.26, "Vzz_axis": "at 40° to the line to its nearest atom, an H", "isotope": "17O", "quadrupole_coupling_size_MHz": 8.17, "highest_NQR_line_MHz": 2.42}, "O3": {"Vzz_1e21_V_per_m2": -16.1, "asymmetry": 0.92, "Vzz_axis": "at 85° to the line to its nearest atom, an H", "isotope": "17O", "quadrupole_coupling_size_MHz": 9.98, "highest_NQR_line_MHz": 2.67}, "O4": {"Vzz_1e21_V_per_m2": -13.1, "asymmetry": 0.32, "Vzz_axis": "at 89° to its shortest bond (to C)", "isotope": "17O", "quadrupole_coupling_size_MHz": 8.13, "highest_NQR_line_MHz": 2.39}, "O5": {"Vzz_1e21_V_per_m2": -13.9, "asymmetry": 0.13, "Vzz_axis": "at 88° to its shortest bond (to C)", "isotope": "17O", "quadrupole_coupling_size_MHz": 8.63, "highest_NQR_line_MHz": 2.58}, "O6": {"Vzz_1e21_V_per_m2": 16.6, "asymmetry": 0.99, "isotope": "17O", "quadrupole_coupling_size_MHz": 10.3, "highest_NQR_line_MHz": 2.72}}}, "ground_state": {"method": "r²SCAN+rVV10", "program": "dft", "energy_above_hull_meV_per_atom": 133, "magnetic_order": "none"}, "notes_on_the_results": {"notes": ["By Löwdin's projections, O3's p orbital along the axis of Vzz holds 1.90 electrons, and the two across it 1.49 each on average; O5's p orbital along the axis of Vzz holds 1.81 electrons, and the two across it 1.48 each on average; O6's p orbital along the axis of Vzz holds 1.32 electrons, and the two across it 1.80 each on average. These counts move charge from anions to cations, so they compare only between sites with like neighbours, and to about 0.03 electron. In our tests such counts followed large changes of a gradient, but not always those of about 10%.", "Where the asymmetry is near 1, Vzz's sign and axis say little.", "The remaining notes are on the crystal's structure and ground state.", "Another structure of this formula, a measured one (COD 2012731) in space group P-1, lies 8 meV per atom below the crystal."]}, "run_times": {"this_property": ["r²SCAN+rVV10 single point with electric field gradients (32 atoms, 150 k-points): 17 s on 16 vCPUs (AMD EPYC).", "r²SCAN+rVV10 single point (32 atoms, 150 k-points): 11 s on 16 vCPUs (AMD EPYC).", "Together these used 7.5 vCPU-minutes."]}}